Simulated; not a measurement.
{"material": "amorphous In₈₀Sn₂₀ oxide", "nominal_atomic_percent": {"In": 30.77, "O": 61.54, "Sn": 7.69}, "how_its_cells_were_made": "The learned potential PET-MAD-S 1.6 cooled 6 melts of about 98 atoms (starting temperature 3300 to 4200 K) at 72 to 240 K/ps, with its pressure corrected to DFT's, to 45% of their starting temperature, and then to 300 K in a few ps. VASP, in r²SCAN+rVV10 without spin, then relaxed each glass's atoms and volume at 0 K. Springs kept the hot anions from pairing. So fast a quench leaves more disorder than a real glass has, and the composition may really crystallise or unmix.", "cell": "Number 3 of 6. One cell's values scatter about the glass's.", "atoms_in_the_cell": {"In": 30, "O": 61, "Sn": 8}, "structure": {"method": "A learned potential's quench, last relaxed in r²SCAN+rVV10 by our DFT code.", "cubic_cell_side_angstrom": 11.005, "positions_angstrom": {"In": [[1.74, 2.64, 9.44], [7.33, 4.76, 7.59], [7.7, 7.68, 5.46], [10.19, 6.88, 7.43], [8.72, 1.24, 9.92], [9.88, 4.59, 4.5], [2.46, 0.84, 6.77], [3.92, 2.76, 3.96], [9.82, 2.14, 6.82], [5.99, 0.8, 1.02], [10.02, 4.52, 9.57], [3.9, 7.28, 0.66], [4.61, 5.55, 5.67], [3.06, 10.31, 9.77], [7.89, 10.41, 7.26], [2.94, 8.47, 7.05], [5.22, 1.77, 8.44], [10.98, 9.81, 7.84], [3.83, 5.83, 9.0], [2.84, 8.76, 3.29], [1.94, 5.79, 3.38], [7.04, 6.0, 10.5], [6.58, 8.78, 1.87], [10.88, 8.81, 4.95], [0.16, 10.45, 1.45], [5.16, 10.6, 5.16], [9.02, 8.89, 10.55], [7.76, 3.5, 1.72], [6.12, 5.8, 3.12], [8.24, 0.45, 3.72]], "O": [[1.98, 10.15, 8.0], [5.51, 1.51, 4.57], [0.56, 10.78, 5.82], [6.12, 3.13, 7.09], [10.56, 2.42, 4.86], [2.63, 3.92, 2.63], [5.72, 7.69, 10.76], [4.51, 8.65, 2.1], [8.09, 1.04, 5.82], [8.01, 2.5, 3.52], [0.08, 3.02, 10.67], [1.61, 9.66, 0.08], [6.77, 9.5, 5.76], [4.79, 10.57, 10.86], [8.51, 5.24, 2.92], [9.53, 6.62, 5.37], [1.25, 7.66, 4.04], [2.77, 4.15, 8.48], [8.64, 5.97, 8.7], [4.96, 2.33, 2.09], [4.51, 0.54, 6.9], [5.77, 4.17, 4.35], [8.52, 3.87, 5.99], [7.28, 9.94, 0.3], [4.45, 9.12, 8.51], [6.53, 10.66, 2.87], [10.48, 8.2, 1.22], [10.63, 8.23, 9.28], [2.07, 7.17, 1.6], [0.88, 4.98, 5.07], [1.57, 10.38, 2.98], [7.89, 1.69, 0.77], [5.84, 5.26, 9.03], [3.58, 9.28, 5.2], [8.12, 7.3, 0.76], [3.69, 5.28, 0.05], [2.7, 7.49, 9.8], [6.84, 0.39, 8.87], [0.15, 5.06, 7.83], [6.48, 6.21, 6.26], [3.29, 6.41, 7.04], [0.01, 5.94, 10.87], [0.83, 8.07, 6.8], [10.01, 10.43, 3.51], [0.99, 2.42, 7.36], [9.34, 8.96, 6.49], [9.95, 10.78, 10.82], [8.92, 2.94, 8.64], [4.05, 6.3, 3.76], [0.29, 1.6, 2.21], [8.67, 4.7, 0.24], [0.05, 4.84, 2.4], [3.14, 1.27, 8.93], [9.66, 0.38, 8.09], [7.73, 8.82, 8.8], [3.38, 3.87, 5.73], [2.5, 1.42, 4.72], [6.09, 4.82, 1.27], [2.6, 2.62, 0.36], [5.49, 2.48, 10.4], [7.02, 7.58, 3.48]], "Sn": [[1.71, 4.34, 6.75], [0.66, 0.88, 4.11], [0.99, 7.71, 10.86], [9.68, 6.14, 1.43], [4.4, 3.56, 0.65], [6.93, 2.73, 5.27], [6.04, 9.46, 9.67], [1.05, 3.27, 1.47]]}}, "density": {"method": "The volume that VASP's r²SCAN+rVV10 gave after the learned potential's quench.", "known_error": "It was 4% from the measured density (root mean square) in 45 oxide glasses and dense films.", "g_per_cm3": 6.69}, "thermal_conductivity": {"method": "Calculated by the harmonic theory of Allen and Feldman, in r²SCAN+rVV10 without spin, by our plane-wave PAW DFT code. That relaxed the cell's atoms again at its volume, to 0.003 eV/Å, and found its force constants by perturbation theory, at 500 eV and Γ. They were interpolated to 4×4×4 wavevectors, with the long-ranged forces of the Born charges. A mode's diffusivity sums its couplings to the others by the heat flux, and we gave that sum's delta function a Gaussian's standard deviation of 1 meV, which is four spacings of the lower half of the modes. The modes have Bose–Einstein statistics, and the structure is frozen at every temperature. Anharmonicity, the long free paths of sound waves, any electrons' heat and a film's interfaces are left out.", "known_error": "It usually reads low, and it failed its check on films. For about 55 bulk oxide glasses at room temperature, it gave a median 0.8 of the measured value, and 0.65 to 1.1 for eight in ten. About a quarter of those were measured as diffusivities, which we multiplied by our own heat capacities. For 19 oxide and nitride films the median was 0.8 too, but that range was 0.5 to 1.6, and it predicted the changes between one laboratory's films no better than assuming none. In–Zn and In–Ga–Zn oxides read 0.45 to 0.75, and no oxide of Hf or Zr could be checked. Other temperatures are nearly unchecked, and the cold values can be much lower still, as Si₃N₄'s was at 100 K.", "at_300_k_w_per_m_k": 0.772, "along_x_y_and_z_at_300_k_w_per_m_k": [0.754, 0.756, 0.805], "by_temperature_w_per_m_k": {"100 K": 0.444, "150 K": 0.575, "200 K": 0.665, "250 K": 0.728, "300 K": 0.772, "400 K": 0.824, "500 K": 0.853, "600 K": 0.87}}, "dielectric_response": {"method": "Perturbation theory in r²SCAN+rVV10 by our DFT code, on a shifted 2×2×2 mesh, with the ions' part from the harmonic modes at Γ. One soft mode can dominate that part in a cell.", "known_error": "These weren't themselves checked against measurements. In 356 oxide cells both constants were a median 2% above those of a method in VASP, whose static constant erred by about 25% against measured oxides. That one was 1.6 to 1.8 times too high for five of nine films with much La or Zr, and only 0.4 to 0.6 of the four highest measured constants, those of Nb₂O₅, SrTa₂O₆, LaLuO₃ and a bismuth borate.", "electronic_dielectric_constant": 4.43, "static_dielectric_constant": 16.2, "mean_born_charges_e": {"In": 3.27, "O": -2.13, "Sn": 3.93}}, "notes_on_the_results": {"remarks": ["2 of the 6 melts showed Bragg peaks at first, and ended amorphous only when cooled again, faster."]}, "run_times": ["r²SCAN+rVV10 relaxation, perturbation theory with a field and Allen–Feldman sums in our DFT code (99 atoms): 616 s on 16 vCPUs (AMD EPYC)."]}